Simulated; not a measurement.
{"series": "Ions by the loss of SH from Zr(SH)ₙ, in the gas", "what_changes": "the number of SH ligands, n", "about": "These values are gathered from the members' own records, and the series may have further members that aren't given here. A pair of members is compared in the methods that have both. The methods disagree on it if two put it in opposite orders, each by more than any stated margin, and it's otherwise too close to tell if one is within that margin. Signs are counted likewise. A percentage is null where the mean size is within the margin. Agreement between methods doesn't show that they're right.", "quantities": [{"quantity": "the threshold at 0 K of dissociative attachment, with the electron on what is lost, in eV", "methods_and_checks": ["A threshold is the least energy that an electron has to bring for the parts at rest, with no barrier or resonance calculated, and a negative one means that the step gives out energy. Single points in PySCF, in a triple-zeta basis with diffuse functions (quadruple zeta for CCSD(T)), on ωB97X-D3(BJ) structures, with a shared spin–orbit shift and, unless the value is vertical, zero-point energy. A member may never have been made. Each ion has the lowest form that any start reached. Other isomers weren't searched for, and may lie lower. Thresholds of attachment aren't checked against measurements."], "members": [{"member": "e⁻ + Zr(SH) → Zr + SH⁻", "note": "The doublet of Zr(SH) lies too close to its quartet to be sure of its spin. One determinant may give only part of the spin–orbit lowering of the free Zr, so thresholds that produce it may be too high.", "ωB97M-V": 1.15, "PBE0-D3(BJ)": 1.67, "r²SCAN-D4": 1.67, "B2GP-PLYP-D3(BJ)": 1.28, "CCSD(T)": 1.06}, {"member": "e⁻ + Zr(SH)2 → Zr(SH) + SH⁻", "note": "The singlet of Zr(SH)2 lies too close to its triplet to be sure of its spin. The doublet of Zr(SH) lies too close to its quartet to be sure of its spin.", "ωB97M-V": 1.83, "PBE0-D3(BJ)": 1.84, "r²SCAN-D4": 1.8, "B2GP-PLYP-D3(BJ)": 2.02, "CCSD(T)": 1.95}, {"member": "e⁻ + Zr(SH)3 → Zr(SH)2 + SH⁻", "note": "The singlet of Zr(SH)2 lies too close to its triplet to be sure of its spin.", "ωB97M-V": 1.73, "PBE0-D3(BJ)": 1.75, "r²SCAN-D4": 1.75, "B2GP-PLYP-D3(BJ)": 1.87, "CCSD(T)": 1.81}, {"member": "e⁻ + Zr(SH)4 → Zr(SH)3 + SH⁻", "ωB97M-V": 1.5, "PBE0-D3(BJ)": 1.6, "r²SCAN-D4": 1.58, "B2GP-PLYP-D3(BJ)": 1.74, "CCSD(T)": 1.58}], "agreement": {"margin": 0.05, "all methods": {"on_each_member's_sign": {"agree": 4, "disagree": 0}, "on_each_pair's_order": {"agree": 4, "disagree": 1, "too_close_to_tell": 1}}, "PBE0-D3(BJ) against ωB97M-V": {"on_each_member's_sign": {"agree": 4, "disagree": 0}, "on_each_pair's_order": {"agree": 5, "disagree": 1}, "mean_difference": 0.163, "mean_absolute_difference_as_percent_of_the_mean_size": 10.5, "mean_absolute_difference_in_changes_between_members_as_percent_of_their_mean_size": 70.9}, "r²SCAN-D4 against ωB97M-V": {"on_each_member's_sign": {"agree": 4, "disagree": 0}, "on_each_pair's_order": {"agree": 4, "disagree": 1, "too_close_to_tell": 1}, "mean_difference": 0.148, "mean_absolute_difference_as_percent_of_the_mean_size": 10.5, "mean_absolute_difference_in_changes_between_members_as_percent_of_their_mean_size": 75.3}, "B2GP-PLYP-D3(BJ) against ωB97M-V": {"on_each_member's_sign": {"agree": 4, "disagree": 0}, "on_each_pair's_order": {"agree": 6, "disagree": 0}, "mean_difference": 0.175, "mean_absolute_difference_as_percent_of_the_mean_size": 11.3, "mean_absolute_difference_in_changes_between_members_as_percent_of_their_mean_size": 16.7}, "CCSD(T) against ωB97M-V": {"on_each_member's_sign": {"agree": 4, "disagree": 0}, "on_each_pair's_order": {"agree": 6, "disagree": 0}, "mean_difference": 0.0475, "mean_absolute_difference_as_percent_of_the_mean_size": 6.0, "mean_absolute_difference_in_changes_between_members_as_percent_of_their_mean_size": 27.8}}}, {"quantity": "the threshold at 0 K of dissociative ionisation, in eV", "methods_and_checks": ["A threshold is the least energy that an electron has to bring for the parts at rest, with no barrier or resonance calculated, and a negative one means that the step gives out energy. Single points in PySCF, in a triple-zeta basis with diffuse functions (quadruple zeta for CCSD(T)), on ωB97X-D3(BJ) structures, with a shared spin–orbit shift and, unless the value is vertical, zero-point energy. A member may never have been made. Each ion has the lowest form that any start reached. Other isomers weren't searched for, and may lie lower. The check that follows covers only the members that are marked as within it. On 16 measured thresholds of dissociative ionisation (of halomethanes, three hydrides and three carbonyls), ωB97M-V is off by a mean of 0.25 eV (2.1%), which passes the limit of 3% that was set beforehand, as do its trends."], "members": [{"member": "e⁻ + Zr(SH) → Zr⁺ + SH + 2 e⁻", "note": "The doublet of Zr(SH) lies too close to its quartet to be sure of its spin. One determinant may give only part of the spin–orbit lowering of the free Zr⁺, so thresholds that produce it may be too high.", "ωB97M-V": 9.97, "PBE0-D3(BJ)": 10.18, "r²SCAN-D4": 10.24, "B2GP-PLYP-D3(BJ)": 9.98, "CCSD(T)": 9.94}, {"member": "e⁻ + Zr(SH)2 → Zr(SH)⁺ + SH + 2 e⁻", "note": "The singlet of Zr(SH)2 lies too close to its triplet to be sure of its spin.", "ωB97M-V": 10.4, "PBE0-D3(BJ)": 10.48, "r²SCAN-D4": 10.49, "B2GP-PLYP-D3(BJ)": 10.48, "CCSD(T)": 10.51}, {"member": "e⁻ + Zr(SH)3 → Zr(SH)2⁺ + SH + 2 e⁻", "ωB97M-V": 10.78, "PBE0-D3(BJ)": 10.74, "r²SCAN-D4": 10.74, "B2GP-PLYP-D3(BJ)": 10.8, "CCSD(T)": 10.86}, {"member": "e⁻ + Zr(SH)4 → Zr(SH)3⁺ + SH + 2 e⁻", "ωB97M-V": 10.82, "PBE0-D3(BJ)": 10.75, "r²SCAN-D4": 10.72, "B2GP-PLYP-D3(BJ)": 10.83, "CCSD(T)": 10.84}], "agreement": {"margin": 0.05, "all methods": {"on_each_member's_sign": {"agree": 4, "disagree": 0}, "on_each_pair's_order": {"agree": 5, "disagree": 0, "too_close_to_tell": 1}}, "PBE0-D3(BJ) against ωB97M-V": {"on_each_member's_sign": {"agree": 4, "disagree": 0}, "on_each_pair's_order": {"agree": 5, "disagree": 0, "too_close_to_tell": 1}, "mean_difference": 0.045, "mean_absolute_difference_as_percent_of_the_mean_size": 1.0, "mean_absolute_difference_in_changes_between_members_as_percent_of_their_mean_size": 32.8}, "r²SCAN-D4 against ωB97M-V": {"on_each_member's_sign": {"agree": 4, "disagree": 0}, "on_each_pair's_order": {"agree": 5, "disagree": 0, "too_close_to_tell": 1}, "mean_difference": 0.055, "mean_absolute_difference_as_percent_of_the_mean_size": 1.2, "mean_absolute_difference_in_changes_between_members_as_percent_of_their_mean_size": 42.3}, "B2GP-PLYP-D3(BJ) against ωB97M-V": {"on_each_member's_sign": {"agree": 4, "disagree": 0}, "on_each_pair's_order": {"agree": 5, "disagree": 0, "too_close_to_tell": 1}, "mean_difference": 0.03, "mean_absolute_difference_as_percent_of_the_mean_size": 0.3, "mean_absolute_difference_in_changes_between_members_as_percent_of_their_mean_size": 7.5}, "CCSD(T) against ωB97M-V": {"on_each_member's_sign": {"agree": 4, "disagree": 0}, "on_each_pair's_order": {"agree": 5, "disagree": 0, "too_close_to_tell": 1}, "mean_difference": 0.045, "mean_absolute_difference_as_percent_of_the_mean_size": 0.6, "mean_absolute_difference_in_changes_between_members_as_percent_of_their_mean_size": 16.4}}}, {"quantity": "the threshold at 0 K of dissociative attachment, with the electron on what remains, in eV", "methods_and_checks": ["A threshold is the least energy that an electron has to bring for the parts at rest, with no barrier or resonance calculated, and a negative one means that the step gives out energy. Single points in PySCF, in a triple-zeta basis with diffuse functions (quadruple zeta for CCSD(T)), on ωB97X-D3(BJ) structures, with a shared spin–orbit shift and, unless the value is vertical, zero-point energy. A member may never have been made. Each ion has the lowest form that any start reached. Other isomers weren't searched for, and may lie lower. Thresholds of attachment aren't checked against measurements."], "members": [{"member": "e⁻ + Zr(SH) → Zr⁻ + SH", "note": "The doublet of Zr(SH) lies too close to its quartet to be sure of its spin. One determinant may give only part of the spin–orbit lowering of the free Zr⁻, so thresholds that produce it may be too high.", "ωB97M-V": 3.12, "PBE0-D3(BJ)": 3.25, "r²SCAN-D4": 3.21, "B2GP-PLYP-D3(BJ)": 3.26, "CCSD(T)": 3.0}, {"member": "e⁻ + Zr(SH)2 → Zr(SH)⁻ (rearranged) + SH", "note": "Zr(SH)⁻ has 1 stretched or broken S–H bond (3.54 Å) and 1 new Zr–H contact at a bonding distance (1.92 Å). So this value isn't comparable with an intact ion's. The singlet of Zr(SH)2 lies too close to its triplet to be sure of its spin. In ωB97M-V, Zr(SH)⁻ is a mixture of spins (⟨S²⟩ is 0.47, against 0.00 for a pure singlet), and no energy is corrected for that.", "ωB97M-V": 1.43, "PBE0-D3(BJ)": 1.53, "r²SCAN-D4": 1.46, "B2GP-PLYP-D3(BJ)": 1.44, "CCSD(T)": 1.19}, {"member": "e⁻ + Zr(SH)3 → Zr(SH)2⁻ + SH", "ωB97M-V": 2.49, "PBE0-D3(BJ)": 2.68, "r²SCAN-D4": 2.72, "B2GP-PLYP-D3(BJ)": 2.62, "CCSD(T)": 2.48}, {"member": "e⁻ + Zr(SH)4 → Zr(SH)3⁻ (rearranged) + SH", "note": "Zr(SH)3⁻ has 1 stretched or broken S–H bond (3.35 Å) and 1 new Zr–H contact at a bonding distance (1.89 Å). So this value isn't comparable with an intact ion's.", "ωB97M-V": 0.47, "PBE0-D3(BJ)": 0.59, "r²SCAN-D4": 0.53, "B2GP-PLYP-D3(BJ)": 0.5, "CCSD(T)": 0.37}], "agreement": {"margin": 0.05, "all methods": {"on_each_member's_sign": {"agree": 4, "disagree": 0}, "on_each_pair's_order": {"agree": 6, "disagree": 0}}, "PBE0-D3(BJ) against ωB97M-V": {"on_each_member's_sign": {"agree": 4, "disagree": 0}, "on_each_pair's_order": {"agree": 6, "disagree": 0}, "mean_difference": 0.135, "mean_absolute_difference_as_percent_of_the_mean_size": 7.2, "mean_absolute_difference_in_changes_between_members_as_percent_of_their_mean_size": 3.1}, "r²SCAN-D4 against ωB97M-V": {"on_each_member's_sign": {"agree": 4, "disagree": 0}, "on_each_pair's_order": {"agree": 6, "disagree": 0}, "mean_difference": 0.102, "mean_absolute_difference_as_percent_of_the_mean_size": 5.5, "mean_absolute_difference_in_changes_between_members_as_percent_of_their_mean_size": 7.0}, "B2GP-PLYP-D3(BJ) against ωB97M-V": {"on_each_member's_sign": {"agree": 4, "disagree": 0}, "on_each_pair's_order": {"agree": 6, "disagree": 0}, "mean_difference": 0.0775, "mean_absolute_difference_as_percent_of_the_mean_size": 4.1, "mean_absolute_difference_in_changes_between_members_as_percent_of_their_mean_size": 5.4}, "CCSD(T) against ωB97M-V": {"on_each_member's_sign": {"agree": 4, "disagree": 0}, "on_each_pair's_order": {"agree": 6, "disagree": 0}, "mean_difference": -0.118, "mean_absolute_difference_as_percent_of_the_mean_size": 6.3, "mean_absolute_difference_in_changes_between_members_as_percent_of_their_mean_size": 7.9}}}]}